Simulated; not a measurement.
{"formula": "Al2SeS2", "space_group": "I4_1md", "property": "lattice thermal conductivity", "of": {"temperature_K": 300}, "method": {"name": "the phonons' Boltzmann equation with three-phonon, four-phonon and isotope scattering, and wave-like tunnelling between branches, on forces from r²SCAN+rVV10", "program": "The DFT code, phono3py 4.13 and FourPhonon 1.3, with our own scripts for the force constants", "known_error": "In our test of r²SCAN near 300 K on 44 crystals that are bonded in three dimensions, it lay typically 13% above single crystals' measured values and 50% above polycrystals', and one in ten was off by a factor of 2."}, "notes": ["The crystal is taken as perfectly ordered, and any mixing of its elements on one kind of site, as in a solid solution, would usually lower the conductivity, and greatly if their masses differ widely.", "The conductivity is a mean over directions, for the perfect lattice as it is at 0 K, whether or not that survives to this temperature.", "The force constants were fitted to the forces in 128 randomly displaced supercells, with Born charges found by perturbation theory with r²SCAN.", "The strongest bonds set the cubic forces' share, which says little of a loosely held atom.", "The carriers' medians are weighted by the heat that each mode carries, and that of the free path needn't be the product of the other two. These medians follow whichever modes still carry the heat, so more scattering can raise them.", "Branches are counted from the lowest at each wavevector.", "The phonons' mesh has 810 wavevectors, and a listed mode's share of the heat is that of all its equivalent wavevectors together. The modes nearest Γ also stand for the longer waves that the mesh misses, so their shares, and those of the lowest frequencies, depend on the mesh. The four-phonon rates are sampled at random, so the lifetime and share of a mode that is scattered mostly that way can be far off.", "Tunnelling between branches is in the conductivity, and is left out of the shares of the heat and of the medians.", "Wavevectors q are in the reciprocal axes of the conventional cell.", "The remaining notes are on the crystal's structure and ground state.", "The gap in r²SCAN+rVV10 is typically 20 to 30% too narrow, by our tests."], "structure": {"cell": {"a": 6.825, "c": 10.322}, "sites": [["Al", "8b", 0, 0.2252, 0], ["Se", "4a", 0, 0, 0.6149], ["S", "8b", 0, 0.253, 0.219]], "relaxed_in": "r²SCAN+rVV10", "starting_structure": "a calculated one, made by putting other elements into a structure from the Materials Project or the Crystallography Open Database and relaxing it with the learned potential PET-OMat"}, "values": {"conductivity_W_per_m_K": 5.0, "conductivity_by_axis_W_per_m_K": {"a": 4.9, "b": 4.9, "c": 5.1}, "isotopically_pure_conductivity_W_per_m_K": 5.1, "conductivity_in_100_nm_grains_W_per_m_K": 2.7, "conductivity_by_axis_within_one_100_nm_grain_W_per_m_K": {"a": 2.8, "b": 2.8, "c": 2.4}, "frequency_below_which_heat_is_carried_in_100_nm_grains_cm-1": {"50%": 76, "90%": 239}, "percent_of_heat_by_the_lowest_three_branches_in_100_nm_grains": 44, "lattice_thermal_diffusivity_mm2_per_s": 3.4, "isochoric_heat_capacity_MJ_per_m3_K": 1.47, "heat_carriers": {"median_free_path_nm": 91, "median_speed_km_per_s": 2.4, "median_lifetime_ps": 31, "percent_of_heat_capacity_that_carries_half_the_heat": 0.49}, "frequency_below_which_heat_is_carried_cm-1": {"50%": 35, "90%": 204}, "percent_of_heat_by_frequency_cm-1": {"0 to 25": 17, "25 to 50": 47, "50 to 75": 8, "75 to 100": 5, "100 to 125": 4, "125 to 150": 2, "150 to 175": 3, "175 to 200": 3, "200 to 225": 4, "225 to 250": 3, "over 250": 4}, "percent_of_heat_by_branch": {"1": 21, "2": 30, "3": 18, "4": 3, "5": 5, "6": 2, "7 to 30": 21}, "modes_that_carry_the_most_heat": [{"branch": 2, "at": "q = (1/9, 0, 1/5)", "equivalent_wavevectors": 8, "frequency_cm-1": 26, "speed_km_per_s": 2.9, "lifetime_ps": 140, "percent_of_heat": 6.8}, {"branch": 3, "at": "q = (0, 0, 1/5)", "equivalent_wavevectors": 2, "frequency_cm-1": 30, "speed_km_per_s": 4.3, "lifetime_ps": 160, "percent_of_heat": 5.7}, {"branch": 2, "at": "q = (1/9, 0, 0)", "equivalent_wavevectors": 4, "frequency_cm-1": 17, "speed_km_per_s": 3.0, "lifetime_ps": 200, "percent_of_heat": 5.4}, {"branch": 3, "at": "q = (1/9, 0, 0)", "equivalent_wavevectors": 4, "frequency_cm-1": 29, "speed_km_per_s": 4.9, "lifetime_ps": 61, "percent_of_heat": 4.3}, {"branch": 1, "at": "q = (1/9, 0, 0)", "equivalent_wavevectors": 4, "frequency_cm-1": 12, "speed_km_per_s": 2.1, "lifetime_ps": 250, "percent_of_heat": 3.4}, {"branch": 1, "at": "q = (1/9, 1/9, 1/5)", "equivalent_wavevectors": 8, "frequency_cm-1": 27, "speed_km_per_s": 2.6, "lifetime_ps": 97, "percent_of_heat": 3.4}, {"branch": 2, "at": "q = (1/9, 1/9, 0)", "equivalent_wavevectors": 4, "frequency_cm-1": 27, "speed_km_per_s": 3.1, "lifetime_ps": 120, "percent_of_heat": 3.1}, {"branch": 2, "at": "q = (1/9, 1/9, 1/5)", "equivalent_wavevectors": 8, "frequency_cm-1": 32, "speed_km_per_s": 2.8, "lifetime_ps": 61, "percent_of_heat": 2.4}], "heat_capacity_weighted_anharmonic_linewidth_percent_of_frequency": 1.1, "cubic_forces_at_classical_thermal_displacements_percent_of_harmonic": 17, "four_phonon_percent_of_heat_carrying_phonons_scattering": 17, "tunnelling_percent_of_conductivity": 2}, "ground_state": {"method": "r²SCAN+rVV10", "program": "dft", "energy_above_hull_meV_per_atom": 20, "magnetic_order": "none"}, "notes_on_the_results": {"notes": ["The conductivity would be 27% higher without four-phonon scattering, and unchanged in the relaxation-time approximation.", "Our own correction for the longest sound waves, which phono3py's mesh samples poorly, gives 16% of the conductivity.", "The grains' walls are taken to scatter every phonon. The conductivity in grains includes 0.12 W/(m K) of tunnelling, which was calculated again with the walls' scattering added to the modes' widths. The values by axis within one grain include tunnelling.", "By the fitted force constants, the lowest optical mode at Γ is 67 cm⁻¹, moving the atoms mostly perpendicular to c, with 84% of its kinetic energy on Se; and the lowest mode of the waves that double the cell, at q = (1/2, 0, 1/2), is 40 cm⁻¹, moving the atoms mostly perpendicular to c, with 63% of its kinetic energy on Se, 21% on S and 17% on Al. A mode can be low because its atoms are heavy, so these shares needn't show which atom is held most loosely.", "A separate calculation of its harmonic spectrum, by frozen waves, found no imaginary mode at its own wavevectors."]}, "run_times": {"this_property": ["Drawing of randomly displaced supercells: 1 s on 4 vCPUs (AMD EPYC).", "r²SCAN+rVV10 single point, 132 runs: from 4 s (30 atoms, 9 k-points) to 17 s (50 atoms, 9 k-points) on 16 vCPUs, summing to 23 min.", "r²SCAN DFPT permittivity and Born charges with their ground state (10 atoms, 75 k-points, further k-points of its own for the field's response): 31 s on 4 vCPUs (Intel Xeon 6975P-C).", "phono3py and FourPhonon, phonon Boltzmann transport with three-phonon scattering and randomly sampled four-phonon processes, after a fit of force constants to given forces (10 atoms, 810 three-phonon q-points): 2.5 min on 16 vCPUs (AMD EPYC).", "Together these used 6.7 vCPU-hours."]}}